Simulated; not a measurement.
{"formula": "Ba2Sn3Sb", "space_group": "Fmmm", "property": "electric field gradients and quadrupole couplings", "method": {"name": "r²SCAN", "program": "dft", "known_error": "In our tests on 74 crystals, 83 quadrupole couplings of various elements lay typically 10% from the measured ones, and within 25% four times in five, though small ones can be far off."}, "notes": ["The gradients are for atoms at rest. Vzz is the tensor's principal value of largest size. A coupling is the size of eQVzz/h, for the isotope's tabulated quadrupole moment Q (Stone, IAEA, INDC(NDS)-0833, 2021). A site's number counts its element's sites in the structure's order.", "Spin–orbit coupling is left out, which can move the gradients at and beside Sn and Sb. In our tests it moved some heavy elements' by next to nothing, and Bi's in Bi₂Se₃ by over half.", "At Ba1, Ba2, Sn1 and Sn2, a coarser mesh of k-points may change the gradient by up to a quarter, or by 0.04 × 10²¹ V/m² where it is small.", "The remaining notes are on the crystal's structure and ground state.", "r²SCAN puts grey tin, the reference for Sn, about 0.1 eV per atom too far below white tin, the metal (against the real difference in Mehl et al., arXiv:2010.07168). So a metal's formation energy can be about 0.1 eV too high for each Sn atom, as our fit to measured intermetallics also finds, with a wide scatter. That changes its energy above the hull only where elemental Sn is a competing phase."], "structure": {"cell": {"a": 9.741, "b": 10.172, "c": 17.798}, "sites": [["Ba", "8f", 0.25, 0.25, 0.25], ["Ba", "8g", 0.2434, 0, 0], ["Sn", "8i", 0, 0, 0.3355], ["Sn", "16m", 0, 0.2464, 0.4175], ["Sb", "8i", 0, 0, 0.168]], "relaxed_in": "r²SCAN", "starting_structure": "a calculated one from the Alexandria database"}, "values": {"sites": {"Ba1": {"Vzz_1e21_V_per_m2": 0.5, "asymmetry": 0.0, "isotope": "137Ba", "quadrupole_coupling_size_MHz": 2.83, "highest_NQR_line_MHz": 1.41}, "Ba2": {"Vzz_1e21_V_per_m2": 0.84, "asymmetry": 0.21, "isotope": "137Ba", "quadrupole_coupling_size_MHz": 4.77, "highest_NQR_line_MHz": 2.4}, "Sn1": {"Vzz_1e21_V_per_m2": -10.5, "asymmetry": 0.5}, "Sn2": {"Vzz_1e21_V_per_m2": -10.4, "asymmetry": 0.5}, "Sb": {"Vzz_1e21_V_per_m2": -25.1, "asymmetry": 0.05, "Vzz_axis": "along a", "isotope": "121Sb", "quadrupole_coupling_size_MHz": 330, "highest_NQR_line_MHz": 98.8}}}, "ground_state": {"method": "r²SCAN", "program": "dft", "energy_above_hull_meV_per_atom": 111, "magnetic_order": "none"}, "notes_on_the_results": {"notes": ["By Löwdin's projections, Sb's p orbital along the axis of Vzz holds 1.35 electrons, and the two across it 1.04 each on average. These counts move charge from anions to cations, so they compare only between sites with like neighbours, and to about 0.03 electron. In our tests such counts followed large changes of a gradient, but not always those of about 10%."]}, "run_times": {"this_property": ["r²SCAN single point with electric field gradients, 2 runs (12 atoms): 19 s (200 k-points) and 32 s (512 k-points) on 16 vCPUs (Intel Xeon).", "r²SCAN single point (12 atoms, 200 k-points): 20 s on 16 vCPUs (Intel Xeon).", "Together these used 19 vCPU-minutes."]}}